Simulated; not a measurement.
{"formula": "Mg2Te2O7", "space_group": "Cm", "property": "spin–orbit splittings at the band edges", "method": {"name": "r²SCAN with spin–orbit coupling", "program": "dft", "known_error": "In our tests on 11 semiconductors with no atom heavier than tellurium, r²SCAN's split-off energies were typically 5% under the measured ones (in Carrier and Wei, arXiv:cond-mat/0403409), while its gaps are usually too narrow, and its spin splittings have had only one test against measurement (Sakano et al., arXiv:1205.3005)."}, "notes": ["The bands, and so the gap, were made self-consistent with spin–orbit coupling, with no atom moved.", "Coordinates of k are in the reciprocal axes of the conventional cell.", "The remaining notes are on the crystal's structure and ground state.", "The gap in r²SCAN is typically 20 to 30% too narrow, by our tests."], "values": {"r²SCAN_gap_without_the_coupling_eV": 3.51, "r²SCAN_gap_with_the_coupling_eV": 3.51, "valence_top_at": "near k = (0.49, 0.5, 0)", "conduction_bottom_at": "near k = (0.03, 0, 0)", "valence_spin_splitting_meV": 4, "valence_spin_splitting_coefficient_α_eV_Å": 0.14, "conduction_spin_splitting_meV": 6, "conduction_spin_splitting_coefficient_α_eV_Å": 0.12}, "structure": {"cell": {"a": 6.773, "b": 8.132, "c": 5.298, "beta": 96.07}, "sites": [["Mg", "4b", 0, 0.1984, 0], ["Te", "2a", 0.2654, 0, 0.567], ["Te", "2a", 0.7218, 0, 0.371], ["O", "2a", 0.0524, 0, 0.3054], ["O", "2a", 0.0801, 0, 0.8094], ["O", "2a", 0.4293, 0, 0.2801], ["O", "4b", 0.2349, 0.3285, 0.1356], ["O", "4b", 0.386, 0.1922, 0.6793]], "relaxed_in": "r²SCAN", "starting_structure": "a calculated one from the Alexandria database"}, "ground_state": {"method": "r²SCAN", "program": "dft", "energy_above_hull_meV_per_atom": 59, "magnetic_order": "none"}, "notes_on_the_results": {"notes": ["Without the coupling, neither edge is a threefold level that lies clear of the other bands, so no split-off energy is given.", "Spins at the valence edge: the band's two branches lie 3.7 meV apart. The edge lies 0.013 Å⁻¹ from the zone-boundary point k = (0.5, 0.5, 0), where time reversal makes them meet, and under 1 meV higher than the band there. Near that point they part by 2αk, with a linear coefficient α of 0.14 eV Å roughly along [1 0 0] and next to nothing across it. The spins keep mostly to one axis, roughly along [0 1 0]. Their component along it makes up 98% of their squared length, with each direction of k weighted by its splitting squared. Rashba's pattern makes up 59% of the spins' squared length, with the same weights.", "Spins at the conduction edge: the band's two branches lie 6.1 meV apart. The edge lies 0.026 Å⁻¹ from Γ, where time reversal makes them meet, and 1.3 meV lower than the band there. Near Γ they part by 2αk, with a linear coefficient α of 0.12 eV Å along [3 0 −1], 0.09 along [0 1 0], and next to nothing at right angles to both. The spins circle round the point at right angles to k, in Rashba's pattern. Their component along any one axis makes up at most 65% of their squared length, with each direction of k weighted by its splitting squared. Rashba's pattern makes up 96% of the spins' squared length, with the same weights."]}, "run_times": {"this_property": ["r²SCAN+SOC single point with band energies (11 atoms, 75 k-points, with a search for the band edges over many further k-points): 35 s on 16 vCPUs (AMD EPYC)."]}}